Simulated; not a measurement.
{"material": "amorphous Hf₈₅Sc₁₅ oxynitride with 50% N", "nominal_atomic_percent": {"Hf": 33.46, "N": 30.31, "O": 30.31, "Sc": 5.91}, "how_its_cells_were_made": "The learned potential PET-MAD-S 1.6 cooled 6 melts of about 100 atoms (starting temperature 4200 to 4500 K) at 98 to 890 K/ps, with its pressure corrected to DFT's, to 45% of their starting temperature, and then to 300 K in a few ps. VASP, in r²SCAN+rVV10 without spin, then relaxed each glass's atoms and volume at 0 K. Springs kept the hot anions from pairing. So fast a quench leaves more disorder than a real glass has, and the composition may really crystallise or unmix.", "cell": "Number 2 of 6. One cell's values scatter about the glass's.", "atoms_in_the_cell": {"Hf": 33, "N": 30, "O": 30, "Sc": 6}, "structure": {"method": "A learned potential's quench, last relaxed in r²SCAN+rVV10 by our DFT code.", "cubic_cell_side_angstrom": 10.841, "positions_angstrom": {"Hf": [[9.98, 9.64, 0.68], [8.21, 3.7, 7.86], [8.86, 0.89, 5.74], [0.88, 6.84, 6.35], [8.27, 6.58, 2.01], [7.51, 3.34, 2.74], [9.98, 6.44, 9.61], [8.48, 6.23, 5.39], [5.2, 7.87, 7.11], [4.83, 1.76, 2.17], [8.64, 9.01, 7.35], [9.99, 1.36, 2.7], [5.69, 3.08, 5.91], [1.15, 7.04, 1.34], [1.41, 9.14, 9.02], [4.97, 5.86, 2.13], [2.66, 4.4, 0.74], [5.47, 3.39, 9.78], [1.6, 1.26, 10.58], [10.34, 8.72, 3.98], [1.09, 10.82, 6.1], [10.53, 4.6, 3.39], [7.04, 8.61, 10.2], [4.33, 0.15, 4.86], [9.78, 0.87, 8.89], [3.57, 5.07, 6.97], [4.15, 6.9, 10.28], [5.07, 9.04, 1.97], [7.27, 0.83, 10.84], [2.77, 3.39, 3.82], [6.66, 8.85, 4.61], [2.09, 10.64, 2.69], [3.45, 1.82, 8.04]], "N": [[10.44, 10.83, 4.46], [4.02, 4.24, 5.18], [5.67, 10.42, 3.36], [4.02, 3.71, 2.2], [6.5, 2.48, 1.05], [0.4, 9.21, 2.19], [4.74, 3.62, 7.81], [8.09, 10.34, 9.21], [3.13, 6.43, 1.24], [0.23, 10.53, 10.02], [8.9, 0.44, 1.29], [10.45, 5.33, 5.45], [5.31, 7.47, 3.37], [2.75, 2.97, 9.91], [6.04, 10.09, 0.42], [10.08, 10.55, 7.19], [0.03, 2.4, 9.95], [0.94, 5.39, 10.72], [8.4, 7.86, 3.79], [9.53, 3.31, 2.02], [2.6, 0.18, 8.96], [9.86, 4.69, 8.56], [5.75, 7.36, 0.56], [3.29, 1.46, 3.57], [4.77, 1.25, 6.49], [7.54, 10.22, 6.05], [7.03, 7.52, 6.33], [4.75, 9.11, 5.66], [5.36, 1.27, 9.33], [2.41, 10.13, 4.66]], "O": [[3.09, 6.91, 6.15], [8.45, 7.63, 8.91], [7.05, 4.41, 9.29], [8.94, 5.65, 0.32], [7.29, 1.99, 6.89], [0.67, 3.0, 4.33], [1.64, 4.78, 7.25], [9.86, 7.86, 6.09], [10.36, 6.47, 2.44], [4.44, 6.4, 8.33], [5.98, 2.56, 3.89], [1.16, 7.62, 4.45], [1.76, 1.85, 6.73], [3.05, 8.57, 10.06], [8.56, 2.03, 4.09], [8.46, 8.28, 0.81], [0.97, 1.27, 1.74], [8.43, 5.11, 3.67], [1.56, 4.69, 2.58], [3.47, 0.48, 1.0], [0.58, 7.25, 8.3], [4.51, 4.9, 10.69], [8.29, 2.22, 9.53], [7.37, 4.56, 6.2], [6.79, 5.12, 1.93], [3.12, 8.94, 2.36], [5.58, 9.1, 8.64], [9.76, 2.33, 7.04], [1.58, 9.1, 6.99], [0.25, 7.99, 10.64]], "Sc": [[0.34, 3.5, 6.26], [0.98, 4.04, 9.18], [9.31, 3.6, 10.77], [4.3, 10.45, 10.04], [6.29, 0.36, 7.64], [3.22, 8.17, 4.48]]}}, "density": {"method": "The volume that VASP's r²SCAN+rVV10 gave after the learned potential's quench.", "known_error": "It was 4% from the measured density (root mean square) in 45 oxide glasses and dense films.", "g_per_cm3": 9.2}, "thermal_conductivity": {"method": "Calculated by the harmonic theory of Allen and Feldman, in r²SCAN+rVV10 without spin, by our plane-wave PAW DFT code. That relaxed the cell's atoms again at its volume, to 0.003 eV/Å, and found its force constants by perturbation theory, at 500 eV and Γ. They were interpolated to 4×4×4 wavevectors, with the long-ranged forces of the Born charges. A mode's diffusivity sums its couplings to the others by the heat flux, and we gave that sum's delta function a Gaussian's standard deviation of 1.1 meV, which is four spacings of the lower half of the modes. The modes have Bose–Einstein statistics, and the structure is frozen at every temperature. Anharmonicity, the long free paths of sound waves, any electrons' heat and a film's interfaces are left out.", "known_error": "It usually reads low, and it failed its check on films. For about 55 bulk oxide glasses at room temperature, it gave a median 0.8 of the measured value, and 0.65 to 1.1 for eight in ten. About a quarter of those were measured as diffusivities, which we multiplied by our own heat capacities. For 19 oxide and nitride films the median was 0.8 too, but that range was 0.5 to 1.6, and it predicted the changes between one laboratory's films no better than assuming none. In–Zn and In–Ga–Zn oxides read 0.45 to 0.75, and no oxide of Hf or Zr could be checked. Other temperatures are nearly unchecked, and the cold values can be much lower still, as Si₃N₄'s was at 100 K.", "at_300_k_w_per_m_k": 0.792, "along_x_y_and_z_at_300_k_w_per_m_k": [0.763, 0.813, 0.798], "by_temperature_w_per_m_k": {"100 K": 0.39, "150 K": 0.533, "200 K": 0.646, "250 K": 0.73, "300 K": 0.792, "400 K": 0.869, "500 K": 0.913, "600 K": 0.939}}, "dielectric_response": {"method": "Perturbation theory in r²SCAN+rVV10 by our DFT code, on a shifted 2×2×2 mesh, with the ions' part from the harmonic modes at Γ. One soft mode can dominate that part in a cell.", "known_error": "These weren't themselves checked against measurements. In 356 oxide cells both constants were a median 2% above those of a method in VASP, whose static constant erred by about 25% against measured oxides. That one was 1.6 to 1.8 times too high for five of nine films with much La or Zr, and only 0.4 to 0.6 of the four highest measured constants, those of Nb₂O₅, SrTa₂O₆, LaLuO₃ and a bismuth borate.", "electronic_dielectric_constant": 6.04, "static_dielectric_constant": 27.4, "mean_born_charges_e": {"Hf": 4.88, "N": -3.38, "O": -2.73, "Sc": 3.71}}, "notes_on_the_results": {"remarks": ["4 of the 6 melts showed Bragg peaks at first, and ended amorphous only when cooled again, faster."]}, "run_times": ["r²SCAN+rVV10 relaxation, perturbation theory with a field and Allen–Feldman sums in our DFT code (99 atoms): 923 s on 16 vCPUs (AMD EPYC)."]}